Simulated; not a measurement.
{"formula": "NaSr3NbO6", "space_group": "R-3c", "property": "surface energy and band edges", "of": {"face": "(1 0 -1 1)", "terminations": ["Sr, with O at 0.19 Å beneath it as cut", "O, with NaSr at 0.20 Å beneath it as cut"]}, "method": {"name": "r²SCAN on a slab", "program": "dft"}, "notes": ["The cut breaks 21.4 Sr–O (2.53 to 2.89 Å), 4.3 Na–O (2.39 Å) and 2.1 Nb–O (2.01 Å) bonds per nm², for the two new faces together.", "The slab's two sides differ, so its energy and stress are their means, and any pair of numbers is in the order of the terminations.", "The slab is bare and stoichiometric. A learned potential (PET-OMat) chose its cut.", "The remaining notes are on the crystal's structure and ground state.", "In a wide-gap oxide of Ti, V, Nb, Ta, Mo or W, the gap in r²SCAN is typically 0 to 15% below the measured edge of absorption, by our tests."], "caution": "Some of these results are doubtful; see the notes after them.", "values": {"mean_surface_energy_J_per_m2": null, "ionisation_energy_eV": null, "electron_affinity_eV": null}, "structure": {"cell": {"a": 9.781, "c": 11.579}, "sites": [["Na", "6a", 0, 0, 0.25], ["Sr", "18e", 0.3522, 0, 0.25], ["Nb", "6b", 0, 0, 0], ["O", "36f", 0.0256, 0.1792, 0.4004]], "relaxed_in": "r²SCAN", "starting_structure": "a calculated one from the Materials Project", "slab": {"atoms": 66, "thickness_A": 20.5, "surface_cell": {"a": 6.84, "b": 6.84, "gamma": 91.3}}}, "ground_state": {"method": "r²SCAN", "program": "dft", "energy_above_hull_meV_per_atom": 0, "magnetic_order": "none"}, "notes_on_the_results": {"notes": ["As cut, the slab has an electric field inside, from a polar cut or from charge that passes between its sides, and it wasn't relaxed. Another termination of this face needn't have one. Such a field tilts a slab's levels, and makes its energy depend on its thickness. So its figures are unreliable, and none is given as a value."], "on_the_method": {"known_error": "None applies, since it gives no value."}}, "run_times": {"this_property": ["The learned potential PET-OMat, first guess at the structure, which DFT may not use (22 atoms): 11 s on 4 vCPUs (AMD EPYC).", "The learned potential PET-OMat, screening and relaxations of candidate slabs, 3 runs (at most 128 atoms): from 84 s (1 face) to 6.7 min (12 faces) on 16 vCPUs, summing to 10 min.", "r²SCAN relaxation in a fixed cell (66 atoms, 6 k-points, cell with vacuum, 5 steps): 2.2 min on 4 vCPUs (Intel Xeon Platinum 8175M).", "r²SCAN relaxation in a fixed cell, 5 runs (cell with vacuum): from 59 s (88 atoms, 4 k-points, 14 steps) to 2.2 min (132 atoms, 4 k-points, 7 steps) on 16 vCPUs, summing to 7.7 min.", "r²SCAN single point, 4 runs: from 12 s (22 atoms, 36 k-points) to 5.2 min (66 atoms, 9 k-points, cell with vacuum) on 4 vCPUs, summing to 6.2 min.", "r²SCAN single point, 11 runs: from 11 s (44 atoms, 36 k-points) to 8.6 min (66 atoms, 64 k-points, cell with vacuum) on 16 vCPUs, summing to 19 min.", "r²SCAN single point with band energies, 3 runs (9 k-points, cell with vacuum): from 2.2 min (110 atoms, bands at 17 k-points) to 5.6 min (132 atoms, bands at 12 k-points) on 16 vCPUs (Intel Xeon), summing to 11 min.", "r²SCAN single point with band energies (22 atoms, 3×3×3 k-mesh, bands at 1 k-point): 15 s on 4 vCPUs (Intel Xeon).", "HSE06 single point with band energies (22 atoms, 3×3×3 k-mesh, bands at 2 k-points): 61 s on 16 vCPUs (Intel Xeon).", "HSE06 single point, 2 runs (66 atoms, 4 k-points, cell with vacuum): 65 s to 2.1 min each on 16 vCPUs.", "Together these used 15 vCPU-hours.", "These runs were for 4 cuts of its faces together."]}}